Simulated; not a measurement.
{"formula": "SrSi7P10", "space_group": "P1", "property": "point defect", "of": {"defect": "La on Sr's site"}, "method": {"name": "r²SCAN supercell at one k-point, searched from several starting structures in PBEsol, corrected for its size, and set against HSE06's band edges", "program": "VASP 6.6.1, with our DFT code for the band edges and the permittivity, and pydefect 0.10.1 for the correction", "known_error": "Twenty donors' levels were 0.15 eV from measured ones on average, but the seven deeper than 0.1 eV were 0.4 off and the worst 1.4; formation energies were 0.5 eV off for Schottky and Frenkel pairs, nearly all in halides, and a like calculation of neutral oxygen vacancies was 0.8 eV off."}, "notes": ["Charges from +1 to −1 were calculated, in a supercell of 54 atoms whose images lie 9.5 Å apart. There, at one mean-value k-point, away from Γ, VASP relaxed ten defect structures with PBEsol, and then, with r²SCAN, the best at each charge that the defect held. A relaxation stops, often at its first step in the second functional, once it is predicted to gain under 4 meV more in the first or 8 meV in the second, and that gain is counted. One that runs out of steps may have up to 50 meV left. The size correction (after Kumagai and Oba) uses a static permittivity of 14.8 to 19.0 by axis."], "caution": "Some of these results are doubtful; see the notes after them.", "values": {"host_band_gap_eV": 1.36, "stable_charges": [1, 0], "transition_levels": [{"charges": "+1/0", "above_valence_band_eV": 1.33, "below_conduction_band_eV": 0.03, "kind": "probably a shallow donor"}], "formation_energy_with_fermi_level_at_valence_band_top_eV": {"+1": -0.45, "0": 0.88}, "formation_energy_with_fermi_level_in_mid_gap_eV": 0.23, "growth_for_these_energies": {"favours_the_defect": "most", "chemical_potentials_from_elements_at_0_K_eV": {"La": -3.63, "Sr": -2.97}, "in_equilibrium_with": ["solid SiP from the Materials Project", "solid LaSiP₃ from the Materials Project", "solid LaSi₂P₆ from the Materials Project"]}, "unpaired_electrons": {"+1": 0, "0": 1}}, "structure": {"cell": {"a": 6.185, "b": 8.095, "c": 8.193, "alpha": 106.77, "beta": 99.14, "gamma": 105.19}, "sites": [["Sr", "1a", -0.0001, 0.0031, 0.0009], ["Si", "1a", 0.0431, 0.8233, 0.4481], ["Si", "1a", 0.2342, 0.5837, 0.0865], ["Si", "1a", 0.4197, 0.2963, 0.7406], ["Si", "1a", 0.4875, 0.6384, 0.5226], ["Si", "1a", 0.5702, 0.0096, 0.363], ["Si", "1a", 0.6662, 0.3803, 0.1713], ["Si", "1a", 0.9501, 0.4617, 0.6196], ["P", "1a", 0.1027, 0.3513, 0.8182], ["P", "1a", 0.2136, 0.7252, 0.6468], ["P", "1a", 0.28, 0.092, 0.4569], ["P", "1a", 0.3508, 0.4269, 0.2509], ["P", "1a", 0.443, 0.8462, 0.081], ["P", "1a", 0.5452, 0.1608, 0.9139], ["P", "1a", 0.6722, 0.5546, 0.7285], ["P", "1a", 0.7579, 0.9046, 0.5586], ["P", "1a", 0.8392, 0.2518, 0.3473], ["P", "1a", 0.9161, 0.6389, 0.1644]], "relaxed_in": "r²SCAN", "starting_structure": "a calculated one from the Open Quantum Materials Database"}, "ground_state": {"method": "r²SCAN", "program": "our DFT code", "energy_above_hull_meV_per_atom": 0, "magnetic_order": "none"}, "notes_on_the_results": {"notes": ["Aligned by the mean electrostatic potential, HSE06's valence-band top lies 0.28 eV below r²SCAN's, and its conduction-band bottom 0.08 eV above r²SCAN's, whose gap is 1.00 eV with the supercell's settings. Unless it is said below, a deep level stays put while those edges move, so its depth changes by that edge's shift.", "At a charge of 0 the electron has a wide orbital made of the band's own states, so that electron's energy is counted from the conduction-band bottom, and moves with it from r²SCAN to HSE06.", "At a charge of +1, it has 12 P at 3.23 to 3.81 Å, where Sr had 12 P at 3.36 to 3.77 Å. At a charge of 0, with one unpaired electron, it has 12 P at 3.12 to 3.94 Å, where Sr had 12 P at 3.36 to 3.77 Å, and lies 0.3 Å off the site.", "Where La has a partly filled d or f shell, its levels are less sure, since r²SCAN misplaces such a shell. At a charge of −1 the extra electrons spread widely from each of the search's usual starting structures that settled in PBEsol, whose conduction band lies too low. So four distorted starting structures were relaxed again at a k-point where that band lies 0.42 eV higher. None gave a settled structure with those electrons localised in the gap. A DX centre isn't ruled out.", "With the Fermi level at the valence-band top, the formation energy is 2.38 eV at a charge of −1. By these runs that charge is never stable, and in a larger cell the defect may not keep it.", "With the Fermi level less than 0.45 eV above the valence-band top its energy is below zero, so it would form until it had pushed the Fermi level back.", "The level (+1/0) is probably shallow, since nearly all of its depth is the correction for the cell's size. Only the nearest neighbours are listed, so longer bonds may be left out.", "The remaining notes are on the crystal's structure and ground state.", "At its size, the gap in r²SCAN is typically 20 to 40% too narrow, by our tests, and can be under half the real one."]}, "run_times": {"this_property": ["Our DFT code, r²SCAN single point (18 atoms, 36 k-points): 31 s on 4 vCPUs (AMD EPYC).", "Our DFT code, HSE06 single point with band energies (18 atoms, 45 k-points, bands at 5 k-points): 3.4 min on 32 vCPUs (AMD EPYC).", "Our DFT code, r²SCAN single point with band energies (18 atoms, 60 k-points, bands at 4 k-points): 13 s on 16 vCPUs (AMD EPYC).", "Our DFT code, r²SCAN DFPT Γ-point phonons, permittivity and Born charges with their ground state (18 atoms, 80 k-points, further k-points of its own for the field's response): 3.3 min on 16 vCPUs (AMD EPYC).", "pydefect, finite-size charge corrections, 9 runs: 2 to 3 s each on 4 vCPUs (AMD EPYC), summing to 26 s.", "Its runs, timed or not, include those on the perfect crystal, and any on an element, but not those behind its hull of competing phases."]}}